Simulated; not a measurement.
{"formula": "Ta3V3Ir2", "space_group": "Pmm2", "property": "Mössbauer parameters", "of": {"nucleus": "193Ir"}, "method": {"name": "r²SCAN", "program": "dft", "known_error": "These runs use's own PAW data, which differ from the ground state's."}, "notes": ["Spin–orbit coupling is left out, which can move the gradients at and beside Ta and Ir. In our tests it moved some heavy elements' by next to nothing, and Bi's in Bi₂Se₃ by over half."], "values": {"sites": {"Ir1": {"isomer_shift_mm_per_s": 1.84, "quadrupole_splitting_mm_per_s": -0.96, "Vzz_1e21_V_per_m2": -5.84, "asymmetry": 0.62, "Vzz_axis": "along a"}, "Ir2": {"isomer_shift_mm_per_s": 1.86, "quadrupole_splitting_mm_per_s": -1.33, "Vzz_1e21_V_per_m2": -8.12, "asymmetry": 0.64, "Vzz_axis": "along c"}}, "mean_isomer_shift_mm_per_s": 1.85}, "structure": {"cell": {"a": 4.919, "b": 5.045, "c": 4.947}, "sites": [["Ta", "1a", 0, 0, 0], ["Ta", "2h", 0.5, 0.2506, 0.2599], ["V", "1a", 0, 0, 0.5022], ["V", "2f", 0.2493, 0.5, 0.7541], ["Ir", "1b", 0, 0.5, 0.258], ["Ir", "1c", 0.5, 0, 0.7545]], "relaxed_in": "r²SCAN", "starting_structure": "a calculated one from the Open Quantum Materials Database"}, "ground_state": {"method": "r²SCAN", "program": "dft", "energy_above_hull_meV_per_atom": 68, "magnetic_order": "none"}, "notes_on_the_results": {"notes": ["The parameters are for atoms at rest. Velocities are for the γ ray of 73 keV. The splitting has the sign of eQVzz, for the ground level's tabulated quadrupole moment Q of +751 mb (Stone, IAEA, INDC(NDS)-0833, 2021). A site's number counts its element's sites in the structure's order.", "By Löwdin's projections in the DFT code, Ir1's d orbitals hold 7.83 electrons, and dxy + dx²−y² − (dxz + dyz)/2 − dz² is +0.01, with z along the axis of Vzz; Ir2's d orbitals hold 7.83 electrons, and dxy + dx²−y² − (dxz + dyz)/2 − dz² is −0.01, with z along the axis of Vzz. These counts move charge from anions to cations, so they compare only between sites with like neighbours, and to about 0.03 electron. A positive imbalance makes Vzz more positive, but uneven p orbitals, which aren't counted, often outweigh it.", "The isomer shift is against Ir metal, from the density at the nucleus by a straight line that is fitted to the measured shifts of 7 sites. So few sites make the known error itself unsure, and five of them are complex ions, which we calculated in salts of our own choice."]}, "run_times": {"this_property": ["r²SCAN single point with electric field gradients (8 atoms, 3,168 k-points): 6.9 min on 4 vCPUs (Intel Xeon).", "r²SCAN single point with electric field gradients on a coarser k-mesh as a check (8 atoms, 1,458 k-points): 3.3 min on 4 vCPUs (Intel Xeon).", "r²SCAN single point (8 atoms, 686 k-points): 76 s on 4 vCPUs (Intel Xeon).", "Together these used 46 vCPU-minutes."]}}